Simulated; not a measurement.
{"formula": "K2TlNpSe4", "space_group": "P2/m", "property": "magnetic ground state among collinear orders", "method": {"name": "r²SCAN+rVV10", "program": "dft", "known_error": "On compounds of Ce, Yb and the actinides in our tests, it told rightly whether a magnet has a net moment or is an antiferromagnet in 29 of 41, and gave moments to 30 of 43 that have no magnetic order."}, "notes": ["The moments are spins alone, and a site's is that within a sphere whose radius is about 0.4 of its atom's shortest bond.", "A label such as Se1 counts that element's sites, in the structure's order.", "The values with spin–orbit coupling rest on a further run, with no atom moved and the spins started along c. All the others leave it out. A small change in an actinide's spin doesn't show that the coupling matters little.", "A partly filled 5f shell has several states in r²SCAN, and a calculation can end in one that is up to 0.1 eV per atom above the lowest, with another gap and another ranking of the magnetic orders.", "The moments on neptunium are the spins alone, without the orbital moment, which opposes the spin and is usually as large or larger. The real moments on neptunium, and their order, may be quite different, or they may vanish.", "r²SCAN puts the filled 5f levels of neptunium too high and the empty ones too low, which can close a gap.", "r²SCAN+rVV10 can give a metal moments that are too large, or that the real one lacks, and can choose the wrong order."], "caution": "Some of these results are doubtful; see the notes after them.", "values": {"magnetic_order": "antiferromagnetic", "kind_of_order_is_decided_in_this_method": true, "net_moment_μB_per_formula_unit": 0.0, "site_moments_μB": {"Np": [3.43, -3.43], "Se1": [0.07, -0.07], "Se2": [0.08, -0.08]}, "with_spin_orbit": {"sizes_of_spin_moments_μB": {"Np": 3.25}}, "without_it_on_the_same_k_points": {"sizes_of_spin_moments_μB": {"Np": 3.43}}, "list_of_orders": [{"order": "the ground state's order (spins opposed in none of the Np–Np pairs at 4.20 Å, all at 7.52 Å and none at 7.92 Å)", "energy_meV_per_magnetic_atom": -12.6}, {"order": "spins opposed in none of the Np–Np pairs at 4.20 Å, all at 7.52 Å and all at 7.92 Å", "energy_meV_per_magnetic_atom": -11.8}, {"order": "parallel spins", "energy_meV_per_magnetic_atom": 0}, {"order": "spins opposed in none of the Np–Np pairs at 4.20 Å, none at 7.52 Å and all at 7.92 Å", "energy_meV_per_magnetic_atom": 0.3}, {"order": "spins opposed in all of the Np–Np pairs at 4.20 Å, none at 7.52 Å and none at 7.92 Å", "energy_meV_per_magnetic_atom": 50}]}, "structure": {"cell": {"a": 7.897, "b": 4.192, "c": 7.557, "beta": 108.16}, "sites": [["K", "1a", 0, 0, 0], ["K", "1f", 0, 0.5, 0.5], ["Tl", "1e", 0.5, 0.5, 0], ["Np", "1g", 0.5, 0, 0.5], ["Se", "2m", 0.295, 0, 0.758], ["Se", "2n", 0.288, 0.5, 0.2736]], "relaxed_in": "r²SCAN+rVV10", "starting_structure": "a calculated one from the Alexandria database"}, "ground_state": {"method": "r²SCAN+rVV10", "program": "dft", "energy_above_hull_meV_per_atom": 58}, "notes_on_the_results": {"notes": ["By their coarse meshes of k-points, the list's energies can be several meV off.", "Spins are parallel out to 4.19 Å, and opposed in all of the Np–Np pairs at 7.56 Å and in none at 7.90 Å. The spins form alternating (001) layers, 7.2 Å apart.", "This is the lowest state found from eight collinear starts. The list's distances and energies, per Np, are from rougher runs with fewer k-points, on the structure relaxed from parallel spins. With the two compared states relaxed and with the full k-points, this state lies 10.6 meV per Np below parallel spins. The list leaves out further states, from +54 up.", "Spin–orbit coupling takes the ground state's density of states at the Fermi level from 0.23 to 0.30 per eV per atom."]}}